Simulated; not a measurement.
{"formula": "SnSe2", "space_group": "P-3m1", "property": "pair of antisites", "of": {"defect": "Se and Sn on each other's sites", "charge": 0}, "method": {"name": "r²SCAN+rVV10 supercell, relaxed in a fixed cell", "program": "dft", "known_error": "It wasn't checked against measurement; in seven tests a larger cell changed it by up to 0.34 eV, and may change it by more where the two atoms aren't neighbours or leave their sites."}, "notes": ["Two nearby atoms of unlike elements, from among Se and Sn, were exchanged in a supercell of 72 atoms that repeats every 12.5 Å, and all atoms were relaxed in the fixed cell.", "This functional tends to spread electrons that may really be localised, with a distortion and a deep level, and no starting structure was made to localise one.", "Only the neutral defect was calculated, though in a crystal with a gap a charged one may cost less.", "The values leave out spin–orbit coupling."], "caution": "Some of these results are doubtful; see the notes after them.", "structure": {"cell": {"a": 3.825, "c": 6.233}, "sites": [["Sn", "1a", 0, 0, 0], ["Se", "2d", "1/3", "2/3", 0.2529]], "relaxed_in": "r²SCAN+rVV10", "starting_structure": "a measured one from the Crystallography Open Database"}, "values": {"energy_to_exchange_two_nearby_atoms_eV": 2.82}, "ground_state": {"method": "r²SCAN+rVV10", "program": "dft", "energy_above_hull_meV_per_atom": 0, "magnetic_order": "none"}, "notes_on_the_results": {"notes": ["The pair is Se–Sn (2.71 Å), whose exchange takes 2.82 eV.", "The mean distance to the atoms that were nearest to each site goes from 2.71 to 3.62 Å with Sn on Se's site and from 2.71 to 2.86 Å with Se on Sn's site. The distances that shorten by 0.4 Å or more, to under 3.6 Å, are 2 Se–Sn from 3.79 to 2.75 Å and 1 Se–Sn from 3.79 to 2.96 Å. Besides, 1 Se and 1 Sn move by 0.7 to 1.2 Å.", "The crystal's gap in r²SCAN+rVV10 is 0.90 eV, and the swap leaves 2.0 electrons in it, about 0.4 eV above the valence band, and 2.0 electrons in the conduction band or near it. Electrons or holes crowd the band of so small a cell, and an estimate of that, 0.30 eV, has been taken off the energy. Even so, the swap's energy can lie 0.5 eV from a lone one's.", "A learned potential (PET-OMat) gave DFT its first guess, and found no other low minimum by pushing the atoms around this pair, leaving aside any in which it goes back. The relaxation kept any symmetry that the pair has, which may be all that stops its atoms from going back.", "The remaining notes are on the crystal's structure and ground state.", "At its size, the gap in r²SCAN+rVV10 is typically 20 to 40% too narrow, by our tests, and can be under half the real one."]}, "run_times": {"this_property": ["The learned potential PET-OMat, relaxations of a supercell with an antisite pair (72 atoms, 1 defect position): 37 s on 16 vCPUs (AMD EPYC).", "r²SCAN+rVV10 relaxation in a fixed cell, 2 runs (72 atoms, 2×2×2 k-mesh): 9.3 min (4 steps) and 26 min (11 steps) on 16 vCPUs (Intel Xeon).", "r²SCAN+rVV10 single point, 3 runs (72 atoms): from 4.0 min to 10 min (both of those: 2×2×2 k-mesh, spin-polarised) on 16 vCPUs, summing to 23 min.", "r²SCAN+rVV10 single point, 2 runs (3 atoms): 2 s (192 k-points) and 4 s (648 k-points) on 4 vCPUs (AMD EPYC).", "Together these used 16 vCPU-hours.", "Its runs, timed or not, include those on the perfect crystal."]}}